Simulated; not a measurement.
{"formula": "C5H13ClN2O2", "space_group": "P2_1", "property": "refractive index and optical absorption", "method": {"name": "r²SCAN+rVV10 by independent particles, moved to HSE06's gap, without excitons, local fields, phonons or spin–orbit coupling", "program": "dft", "known_error": "In our tests on three crystals of molecules or rare-gas atoms the refractive index was 6 to 9% too high, partly because their relaxed cells are denser than the measured ones."}, "notes": ["The onsets rest on HSE06's gap, which is too narrow in such crystals, and leave out excitons, which lower a real edge and so take back much of that error, or reverse it. In our two tests, that gap lay 0.3 and 0.4 eV above the measured edge of absorption.", "Coordinates of k are in the reciprocal axes of the conventional cell.", "The remaining notes are on the crystal's structure and ground state.", "In a crystal of molecules, the gap in r²SCAN+rVV10 was typically 35 to 45% narrower than by G₀W₀ in our tests."], "values": {"refractive_index_at_long_wavelengths": 1.61, "electronic_permittivity": 2.59, "refractive_index_at_589_nm": 1.62, "refractive_index_at_589_nm_by_polarisation": {"along b": 1.59, "at 19° from c": 1.62, "at 26° from a": 1.66}, "birefringence_at_long_wavelengths": 0.072, "birefringence_at_589_nm": 0.078, "abbe_number": 60, "onset_of_direct_absorption_at_1_per_μm_eV": 6.72, "onset_above_band_gap_eV": 0.05, "onset_of_direct_absorption_at_10_per_μm_eV": 7.51, "direct_absorption_at_589_nm_per_μm": 0, "efficiency_of_an_ideal_solar_cell_0.5_μm_thick_by_direct_absorption_percent": 0.0}, "structure": {"cell": {"a": 4.952, "b": 7.889, "c": 9.883, "beta": 96.97}, "sites": [["C", "2a", 0.0234, 0, 0.2423], ["C", "2a", 0.076, 0.2134, 0.5022], ["C", "2a", 0.1374, 0.8447, 0.1794], ["C", "2a", 0.1614, 0.274, 0.366], ["C", "2a", 0.2531, 0.1225, 0.287], ["H", "2a", 0.0082, 0.8394, 0.6933], ["H", "2a", 0.0083, 0.6089, 0.1083], ["H", "2a", 0.079, 0.4618, 0.6707], ["H", "2a", 0.13, 0.5608, 0.8311], ["H", "2a", 0.1647, 0.1834, 0.7667], ["H", "2a", 0.2275, 0.2616, 0.9271], ["H", "2a", 0.2244, 0.8749, 0.086], ["H", "2a", 0.2948, 0.7855, 0.2509], ["H", "2a", 0.3367, 0.5063, 0.4347], ["H", "2a", 0.341, 0.1702, 0.198], ["H", "2a", 0.4165, 0.0575, 0.3516], ["H", "2a", 0.4424, 0.8364, 0.5559], ["H", "2a", 0.4446, 0.4299, 0.2941], ["O", "2a", 0.1755, 0.6925, 0.4936], ["O", "2a", 0.2616, 0.1825, 0.5966], ["N", "2a", 0.0785, 0.2153, 0.8544], ["N", "2a", 0.3917, 0.3953, 0.3888], ["Cl", "2a", 0.403, 0.468, 0.0772]], "relaxed_in": "r²SCAN+rVV10", "starting_structure": "a measured one from the Crystallography Open Database"}, "ground_state": {"method": "r²SCAN+rVV10", "program": "dft", "energy_above_hull_meV_per_atom": 81, "magnetic_order": "none"}, "notes_on_the_results": {"notes": ["Every transition is moved up by 1.14 eV, which makes the least direct gap 6.68 eV, as in HSE06. That is also its band gap.", "The transition across r²SCAN+rVV10's least direct gap, at a point near k = (0.07, 0, −0.25), is forbidden or nearly so: its Kane energy 2|p|²/m is under 0.01 eV. The first transition at that point whose mean Kane energy is 1 eV or more lies 0.91 eV higher.", "The polarisations' onsets lie close together: their spread, from where one reaches 1 per μm to where all do, is 0.03 eV.", "Up to 14 eV, the mean ε₂, smoothed by 0.1 eV, has peaks of 2.7 at 7.8 eV, 2.6 at 10.4 eV and 3.0 at 13.5 eV."]}, "run_times": {"this_property": ["HSE06 single point with band energies (46 atoms, 16 k-points, bands at 6 k-points): 26 s on 16 vCPUs (Intel Xeon).", "r²SCAN+rVV10 single point with independent-particle optics (46 atoms, 54 k-points, 169 bands, k·p interpolation between the k-points): 26 s on 16 vCPUs (AMD EPYC).", "r²SCAN+rVV10 single point with independent-particle optics (46 atoms, 54 k-points, 1 k-point for the optics, 75 empty bands): 25 s on 16 vCPUs (AMD EPYC).", "Together these used 21 vCPU-minutes."]}}